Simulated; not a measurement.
{"formula": "Mg8Sn2Si", "space_group": "C2/m", "property": "relaxed structure and formation energy", "method": {"name": "r²SCAN", "program": "dft", "known_error": "On alloys and other crystals with few anions or none in our tests, it missed measured formation enthalpies by 0.05 eV per atom and volumes by 1.5% on average. Its competing phases and elements may have used any of our builds. Put on one zero, their energies agreed within 0.13 meV per atom in nine of ten, but about one magnetic run in fifty ended in another state."}, "notes": ["The values with spin–orbit coupling rest on a further run, with no atom moved. All the others leave it out.", "The hull is built from a list of measured and predicted phases of these elements, in the same method. Most of those were relaxed by a learned potential and then loosely by DFT, which in a few left the potential's cell as it was.", "The states at the Fermi level are averaged over about 0.1 eV.", "A label such as Mg1 counts that element's sites, in the structure's order.", "The formation energy is relative to hcp Mg, grey Sn and diamond Si.", "Our list of phases has no other structure of this formula, so none was compared.", "r²SCAN puts grey tin, the reference for Sn, about 0.1 eV per atom too far below white tin, the metal (against the real difference in Mehl et al., arXiv:2010.07168). So a metal's formation energy can be about 0.1 eV too high for each Sn atom, as our fit to measured intermetallics also finds, with a wide scatter. That changes its energy above the hull only where elemental Sn is a competing phase."], "values": {"formation_energy_eV_per_atom": -0.052, "energy_above_hull_meV_per_atom": 146, "cohesive_energy_eV_per_atom": 2.31, "band_gap_eV": 0.0, "states_at_fermi_level_per_eV_per_atom": 0.29, "unenhanced_sommerfeld_coefficient_mJ_per_K2_per_mol_of_atoms": 0.68, "density_g_per_cm3": 3.02, "volume_Å3_per_atom": 22.98, "magnetic_order": "none", "formation_energy_with_spin_orbit_eV_per_atom": -0.052, "band_gap_with_spin_orbit_eV": 0.0, "states_at_fermi_level_with_spin_orbit_per_eV_per_atom": 0.29, "dimensions_of_bonding": 3, "is_polar": false, "nearest_neighbours_Å": {"Mg–Si": 2.69, "Mg–Sn": 2.89}, "neighbours": {"Mg1": "1 Si at 2.93 Å, 2 Sn at 3.10 Å and 10 Mg at 3.16 to 3.61 Å", "Mg2": "1 Si at 2.69 Å, 3 Sn (2 at 2.92 and 1 at 3.48 Å) and 7 Mg at 3.10 to 3.33 Å", "Mg3": "4 Sn (1 at 2.89, 2 at 2.96 and 1 at 3.44 Å) and 8 Mg at 3.10 to 3.61 Å", "Mg4": "2 Si at 2.76 Å, 1 Sn at 2.96 Å and 8 Mg at 3.14 to 3.35 Å", "Sn": "10 Mg at 2.89 to 3.48 Å", "Si": "8 Mg (2 at 2.69, 4 at 2.76 and 2 at 2.93 Å) [cube]"}, "lowest_mixture_of_other_formulas": [{"formula": "Mg2Sn", "space_group": "Fm-3m", "share_of_atoms": 0.545, "formation_energy_eV_per_atom": -0.26, "structure_is_from": "the Materials Project"}, {"formula": "Mg2Si", "space_group": "Fm-3m", "share_of_atoms": 0.273, "formation_energy_eV_per_atom": -0.204, "structure_is_from": "the Materials Project"}, {"formula": "Mg", "share_of_atoms": 0.182}], "energy_above_that_mixture_meV_per_atom": 146}, "structure": {"cell": {"a": 18.618, "b": 4.502, "c": 6.133, "beta": 100.45}, "sites": [["Mg", "4i", 0.0893, 0, 0.4463], ["Mg", "4i", 0.1439, 0, 0.9883], ["Mg", "4i", 0.2795, 0, 0.7089], ["Mg", "4i", 0.4786, 0, 0.2402], ["Sn", "4i", 0.3226, 0, 0.279], ["Si", "2a", 0, 0, 0]], "relaxed_in": "r²SCAN", "before_relaxation": {"source": "a calculated one from the Alexandria database", "space_group": "C2/m", "cell": {"a": 17.533, "b": 4.678, "c": 6.354, "beta": 103.44}, "sites": [["Mg", "4i", 0.0916, 0, 0.4457], ["Mg", "4i", 0.1497, 0, 0.9739], ["Mg", "4i", 0.2925, 0, 0.7155], ["Mg", "4i", 0.4826, 0, 0.2357], ["Sn", "4i", 0.3167, 0, 0.2785], ["Si", "2a", 0, 0, 0]]}}, "notes_on_the_results": {"notes": ["DFT reaches this structure both by itself and after a learned potential has taken the relaxation's first steps. No distortion of lower symmetry was looked for, except any that an order of spins or orbitals brings, so the crystal may be unstable against one.", "No lower state came from starting with parallel or opposed spins."]}, "run_times": {"relaxation_and_ground_state": ["The learned potential PET-MAD, first guess at the structure, which DFT may not use (11 atoms): 11 s on 4 vCPUs (AMD EPYC).", "r²SCAN single point, 5 runs (11 atoms): from 8 s (144 k-points, light settings) to 25 s (36 k-points, spin-polarised) on 4 vCPUs, summing to 89 s.", "r²SCAN single point, 8 runs: from 5 s to 30 s (both of those: 11 atoms, 144 k-points, spin-polarised, light settings) on 16 vCPUs, summing to 92 s.", "r²SCAN relaxation, 5 runs (11 atoms): from 7 s (64 k-points, 6 steps) to 22 s (196 k-points, 8 steps) on 16 vCPUs, summing to 67 s.", "r²SCAN single point with band energies (11 atoms, 200 k-points, bands at 282 k-points): 8 s on 16 vCPUs (AMD EPYC).", "r²SCAN single point with density of states (11 atoms, 100 k-points, 800-point k-mesh for the density of states): 6 s on 16 vCPUs (AMD EPYC).", "r²SCAN+SOC single point with density of states (11 atoms, 100 k-points, 800-point k-mesh for the density of states): 24 s on 16 vCPUs (AMD EPYC).", "Together these used 59 vCPU-minutes."]}}